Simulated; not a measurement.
{"film": "amorphous In–Ga–Zn oxide (In:Ga:Zn = 1:1:2)", "defect": "an oxygen vacancy", "method": "Plane-wave PAW DFT in VASP 6.6.1, with the potentials In_d, Ga_d_GW, Zn, O and H, at 450 eV, in a periodic amorphous cell of about 72 metal atoms, made self-consistent at the one k-point (¼, ¼, ¼). Each run begins with a rough one in PBEsol, which in a charged cell gives a BRMIX warning, as it starts from neutral atoms. Every run is a single point at a structure that r²SCAN relaxed in our DFT code, in a cell that a learned potential had quenched. A defect's structure is a minimum from a search about one site. It needn't be the lowest there, nor its charge the stable one. The cell has one defect for about 100 O, and a uniform background cancels any charge. Its O are matched to the perfect film's by the least movement, which also names any vacant site, and a distance from the defect is from the nearest of that site and its H. r²SCAN and LAK are meta-GGAs, and HSE06 is a screened hybrid. A quadrupole coupling, as NMR sees it, is C_Q = eQV_zz/h, where V_zz is the largest principal value in size of the electric field gradient at the nucleus, with the atoms at rest and no spin. η is that tensor's asymmetry, from 0 to 1, and near 1 the sign of C_Q means little. Q is 2.85783 for ²H, −25.58 for ¹⁷O, 772 for ¹¹⁵In, 107 for ⁷¹Ga and 122 for ⁶⁷Zn, in mb (Pyykkö, Mol. Phys. 116, 1328, 2018), the last good to 8%. The cores are frozen, so their polarisation is left out. The atoms described are any H, any hydroxyl's O, the nearest metal to any H on metal and, where electrons are trapped, the nearby metal or pair of metals whose spheres gain most s electrons in r²SCAN. Beside an H, those must also match the metals that hold the electrons in our DFT code. If that leaves no O or no metal, the most changed one is added, which is that within 4 Å whose 1s level the defect moves most, up or down. In, Ga and Zn count as bonded to O within 2.65, 2.35 and 2.5 Å, and to H within 2.45, 2.2 and 2.25, and H to O within 1.3.", "film's_making": "The film is modelled by 8 cubic, periodic and stoichiometric cells of 162 atoms, with no surface and no hydrogen of their own. A learned potential cooled each from a melt, at 30 K/ps from 1,900 to 700 K, at no pressure. Most compositions were cooled more slowly, but those like this one then tend to crystallise. r²SCAN relaxed the cells to zero pressure, though a cube keeps a shear stress of about 1 GPa, and aged them: it put a vacancy (neutral, and +2) or a proton at each O, or a hydride beside each metal atom, relaxed, undid that and relaxed again, and kept any form that was over 0.04 eV lower with no O–O or metal–metal bond. A wider search can still find lower ones. A sputtered or ALD film isn't made so, and its structure may differ.", "known_errors": "Against PySCF's r²SCAN with all electrons in 11 small molecules, the gradients at In, Ga and Zn were on average 10 to 12% too small with the usual potentials, and 2 to 4% with semicore ones, which free the next s and p shells. With either they were about 4% too small at O, and 3% too large at H. In four cells of amorphous InGaZnO₄, semicore potentials raised In's by 10%, Ga's by 9% and Zn's by 4%. No value here is corrected for that. In five defects' cells with the usual potentials, a cutoff of 600 eV or four k-points moved an element's in r²SCAN by under 1% on average. No larger cell was tried, and no second code has repeated a film.", "lab_check": "Against seven measured couplings of Zn, Ga and O in crystalline oxides and hydroxides, r²SCAN's median miss was 20%, which misses our bar of 15%, LAK's 20% and HSE06's 18%. r²SCAN's were 20 to 26% too small at three Ga, 43% at the one Zn, and up to 17% too large at three O. With semicore potentials, which we tried afterwards, its median miss was 18%. We found none at In or H, or in a film.", "series": "Quadrupole couplings: oxygen vacancies in amorphous In–Ga–Zn oxide (In:Ga:Zn = 1:1:2)", "cell": {"name": "cell 8, site 133, from a later search", "atoms_with_no_defect": "In18 Ga18 Zn36 O90", "side_Å": 12.73, "film's_density_g/cm³": 5.67}, "charge": "+2", "metals_about_the_vacant_site_in_the_perfect_film": "GaZn3", "atoms_within_4_Å_of_the_defect_or_described_below,_by_their_numbers_in_this_cell,_xyz_in_Å": "the vacant site: 0.00 0.00 0.00; Zn 65: -1.02 0.42 -1.32; O 77: -1.38 -1.35 -0.49; O 102: -0.16 2.08 -0.87; Zn 47: 0.69 2.16 0.86; Ga 25: -1.26 -1.46 1.48; O 82: 2.56 -0.87 0.00; O 120: 0.11 -1.23 2.60; Zn 43: 2.20 -1.10 -1.80; O 81: -0.41 1.82 2.49; O 128: -2.77 -0.38 1.60; O 74: -0.50 0.30 -3.25; Ga 35: -0.69 -3.18 -0.69; O 106: 0.65 -2.70 -1.89; O 155: -2.98 0.39 -1.79; Zn 42: -2.29 1.46 2.26; O 80: 2.22 0.61 -2.76; Zn 41: 0.33 0.35 3.59; O 104: -1.11 -3.28 1.12; Zn 59: 3.50 0.47 1.01; O 107: 2.57 1.96 1.89; Zn 44: -0.18 -1.62 -3.45; In 16: -3.66 -1.06 -0.36", "about_this_form": ["The film doesn't go back once this defect is undone, so its changes include a lasting rearrangement."], "nuclei": [{"nucleus": "¹⁷O of atom 77", "is": "the most changed O within 4 Å", "neighbours_(and_how_many_O_each_metal_has)": "Ga at 1.97 Å (4 O), Ga at 1.98 Å (4 O), Zn at 1.99 Å (4 O), In at 2.31 Å (5 O)", "from_the_defect_Å": 1.99, "in_the_perfect_film": "Ga at 1.83 Å (4 O), Zn at 1.98 Å (4 O), In at 2.11 Å (5 O)", "moved_from_there_Å": 1.78, "in_the_perfect_film_in_r²SCAN": {"C_Q_MHz": -4.68, "η": 0.85}, "C_Q_MHz": {"r²SCAN": -1.95, "LAK": -1.99, "HSE06": -1.91}, "η": {"r²SCAN": 0.07, "LAK": 0.06, "HSE06": 0.04}}, {"nucleus": "⁷¹Ga of atom 35", "is": "the most changed metal within 4 Å", "neighbours": "O at 1.86, 1.86, 1.86 and 1.97 Å; nearest metal Ga at 2.83 Å", "from_the_defect_Å": 3.33, "in_the_perfect_film": "O at 1.83, 1.87, 1.87 and 1.91 Å; nearest metal Ga at 3.13 Å", "moved_from_there_Å": 0.6, "in_the_perfect_film_in_r²SCAN": {"C_Q_MHz": -7.7, "η": 0.88}, "C_Q_MHz": {"r²SCAN": 37.6, "LAK": 37.6, "HSE06": 39.0}, "η": {"r²SCAN": 0.39, "LAK": 0.4, "HSE06": 0.4}}], "other_atoms_within_4_Å": {"columns": "the atom (and its neighbours), its distance from the defect in Å, C_Q in MHz in the perfect film in r²SCAN, the same here in r²SCAN, LAK and HSE06, and η here in r²SCAN", "rows": ["Zn 65 (4 O) 1.72 -21.7 -18.7 -18.9 -19.7 0.80", "O 102 (InZn2, was In2Zn2) 2.26 1.49 3.04 2.78 3.19 0.54", "Zn 47 (4 O, was 5 O) 2.43 29.1 -21.0 -21.3 -22.1 0.70", "Ga 25 (4 O) 2.43 -11.9 36.0 36.2 37.2 0.27", "O 82 (InZn2) 2.71 3.82 3.76 3.44 3.96 0.55", "O 120 (GaZn2) 2.87 4.77 4.49 4.09 4.70 0.47", "Zn 43 (4 O) 3.05 -24.7 27.7 28.3 28.5 0.84", "O 81 (Zn4) 3.11 -1.84 1.05 -1.02 1.11 0.92", "O 128 (In2GaZn) 3.22 3.07 1.90 1.82 1.94 0.90", "O 74 (In2Zn2) 3.31 2.14 1.15 -1.00 1.27 0.92", "O 106 (GaZn3) 3.36 -3.23 3.90 3.68 4.07 0.82", "O 155 (In2Zn2) 3.50 2.08 -2.34 -2.19 -2.54 0.23", "Zn 42 (4 O) 3.53 -12.2 -16.0 -16.3 -16.9 0.84", "O 80 (InGaZn, was InGaZn2) 3.60 3.80 5.69 5.29 5.94 0.12", "Zn 41 (4 O) 3.62 20.7 22.2 22.7 22.7 0.48", "O 104 (Ga2Zn) 3.64 4.62 -3.32 -3.23 -3.42 0.68", "Zn 59 (4 O) 3.67 -21.9 -19.3 -19.5 -20.1 0.42", "O 107 (InGaZn2) 3.74 2.96 -3.07 -3.03 -3.12 0.83", "Zn 44 (4 O) 3.81 28.4 -13.5 -13.9 -14.1 0.24", "In 16 (5 O) 3.83 242 306 301 326 0.79"]}, "run_times": ["r²SCAN ground state, with core levels and field gradients, in VASP, 2 runs (161 to 162 atoms): 614 to 724 s each on 16 vCPUs (AMD EPYC, Intel Xeon).", "LAK ground state, with core levels and field gradients, in VASP (161 atoms): 767 s on 16 vCPUs (Intel Xeon).", "HSE06 ground state, with core levels and field gradients, in VASP (161 atoms): 4,102 s on 16 vCPUs (AMD EPYC)."]}